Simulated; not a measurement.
{"formula": "ScTi2In4", "space_group": "I4/mmm", "property": "magnetic ground state among collinear orders", "method": {"name": "r²SCAN", "program": "dft", "known_error": "On metals with no moment on V to Ni or in an f shell in our tests, it told rightly whether a magnet has a net moment or is an antiferromagnet in 4 of 7, gave moments to 7 of 18 that have no magnetic order, and made weak magnets' moments several times too large. Its competing phases and elements may have used any of our builds. Put on one zero, their energies agreed within 0.13 meV per atom in nine of ten, but about one magnetic run in fifty ended in another state."}, "notes": ["The moments are spins alone, and a site's is that within a sphere whose radius is about 0.4 of its atom's shortest bond.", "r²SCAN can give a metal moments that are too large, or that the real one lacks, and can choose the wrong order."], "caution": "Some of these results are doubtful; see the notes after them.", "structure": {"cell": {"a": 7.137, "c": 5.824}, "sites": [["Sc", "2a", 0, 0, 0], ["Ti", "4d", 0, 0.5, 0.25], ["In", "8h", 0.2951, 0.2951, 0]], "relaxed_in": "r²SCAN", "starting_structure": "a calculated one from the Alexandria database"}, "values": {"magnetic_order": "antiferromagnetic", "kind_of_order_is_decided_in_this_method": true, "net_moment_μB_per_formula_unit": 0.0, "site_moments_μB": {"Ti": [0.9, -0.9]}, "list_of_orders": [{"order": "spins opposed in none of the Ti–Ti pairs at 2.91 Å, 3/4 at 5.05 Å and half at 7.14 Å", "energy_meV_per_magnetic_atom": -12.2}, {"order": "the ground state's order (spins opposed in none of the Ti–Ti pairs at 2.91 Å, all at 5.05 Å and none at 7.14 Å)", "energy_meV_per_magnetic_atom": -11.8}, {"order": "spins opposed in none of the Ti–Ti pairs at 2.91 Å, half at 5.05 Å and all at 7.14 Å", "energy_meV_per_magnetic_atom": -10.0}, {"order": "spins opposed in none of the Ti–Ti pairs at 2.91 Å, half at 5.05 Å and half at 7.14 Å", "energy_meV_per_magnetic_atom": -6.7}, {"order": "parallel spins", "energy_meV_per_magnetic_atom": 0}, {"order": "spins opposed in all of the Ti–Ti pairs at 2.91 Å, half at 5.05 Å and all at 7.14 Å (0.5 μB on Ti)", "energy_meV_per_magnetic_atom": 30}]}, "ground_state": {"method": "r²SCAN", "program": "dft", "energy_above_hull_meV_per_atom": 31}, "notes_on_the_results": {"notes": ["By their coarse meshes of k-points, the list's energies can be several meV off.", "Spins are parallel out to 2.91 Å, and opposed in all of the Ti–Ti pairs at 5.05 Å and in 4/5 at 5.83 Å. The spins form alternating (100) layers, 3.6 Å apart.", "This is the lowest state found from 12 collinear starts. The list's distances and energies, per Ti, are from rougher runs with fewer k-points, on the structure relaxed from parallel spins. With the full k-points, and relaxed only where that promised a gain, this state lies 12.3 meV per Ti below parallel spins. Relaxing this order promised next to no gain, so its structure is the one to which the parallel start relaxed. The order that is lowest in the list ends 0.6 meV per Ti above this one. The list leaves out further states, from +16.3 up."]}}